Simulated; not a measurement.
{"formula": "C2H8Li2N10O3", "space_group": "P-1", "property": "Bader charges", "method": {"name": "r²SCAN+rVV10, with Bader's analysis of the density", "program": "our DFT code", "known_error": "In our tests on over 100 crystals, our DFT code's and VASP's mean charges of an element differed by 0.01 e in the median, and by about 0.3 e at most, in perchlorates, where our DFT code's match a calculation with all the electrons."}, "notes": ["Sites are numbered by element in the order of the structure's list, and are given only where an element's atoms differ by 0.05 e or more.", "A Bader charge is not an oxidation state: in a salt it's usually smaller, and in an alloy it also counts how the atoms share the space.", "Our own script averages the atoms' charges, and gives any maximum of the density on a bond between two like atoms of a non-metal or metalloid to those atoms.", "The remaining notes are on the crystal's structure and ground state.", "The gap in r²SCAN+rVV10 is typically 20 to 30% too narrow, by our tests."], "structure": {"cell": {"a": 6.665, "b": 7.668, "c": 9.929, "alpha": 83.77, "beta": 75.39, "gamma": 66.39}, "sites": [["Li", "2i", 0.0121, 0.361, 0.4263], ["Li", "2i", 0.071, 0.8625, 0.1663], ["C", "2i", 0.2975, 0.1493, 0.1122], ["C", "2i", 0.3192, 0.9457, 0.439], ["O", "2i", 0.1404, 0.5644, 0.7209], ["O", "2i", 0.2213, 0.488, 0.4188], ["O", "2i", 0.321, 0.6122, 0.1452], ["N", "2i", 0.1206, 0.1645, 0.9586], ["N", "2i", 0.1362, 0.0469, 0.6412], ["N", "2i", 0.1587, 0.0993, 0.5068], ["N", "2i", 0.1786, 0.067, 0.0734], ["N", "2i", 0.1996, 0.297, 0.9312], ["N", "2i", 0.2754, 0.8709, 0.6521], ["N", "2i", 0.3155, 0.2923, 0.0258], ["N", "2i", 0.3805, 0.1052, 0.229], ["N", "2i", 0.3922, 0.9326, 0.2958], ["N", "2i", 0.3958, 0.8021, 0.5252], ["H", "2i", 0.1513, 0.4771, 0.8014], ["H", "2i", 0.1977, 0.6582, 0.7341], ["H", "2i", 0.2752, 0.5398, 0.3295], ["H", "2i", 0.3113, 0.5099, 0.0987], ["H", "2i", 0.3568, 0.4, 0.4507], ["H", "2i", 0.4463, 0.6407, 0.0861], ["H", "2i", 0.5074, 0.1458, 0.2328], ["H", "2i", 0.4563, 0.1765, 0.7358]], "relaxed_in": "r²SCAN+rVV10", "starting_structure": "a measured one from the Crystallography Open Database"}, "values": {"mean_charges_e": {"Li": 0.9, "C": 1.57, "O": -1.3, "N": -0.57, "H": 0.58}, "charges_of_unlike_sites_e": {"N1": -0.21, "N2": -0.22, "N3": -0.79, "N4": -0.8, "N5": -0.2, "N6": -0.22, "N7": -0.8, "N8": -0.88, "N9": -0.81, "N10": -0.77, "H1": 0.63, "H2": 0.61, "H3": 0.63, "H4": 0.62, "H5": 0.64, "H6": 0.62, "H7": 0.47, "H8": 0.44}, "mean_basin_volumes_Å3": {"Li": 3.1, "C": 4.8, "O": 19.5, "N": 13.0, "H": 2.3}}, "ground_state": {"method": "r²SCAN+rVV10", "program": "our DFT code", "energy_above_hull_meV_per_atom": 210, "magnetic_order": "none"}, "run_times": {"this_property": ["Our DFT code, r²SCAN+rVV10 single point with Bader charges (50 atoms, 90 k-points): 35 s on 16 vCPUs (AMD EPYC)."]}}